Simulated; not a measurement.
{"subject": "Diffusion of Sb along the coincidence interface of Ir(111) with Ti-terminated TiN(111)", "series": ["Solutes and the host's own atoms diffusing along the coincidence interface of Ir(111) with Ti-terminated TiN(111), in which the moving element changes", "Diffusion of Sb along interfaces of Ir (fcc), in which the liner or cap changes"], "method": "Plane-wave PAW r²SCAN, at a cutoff of 570 eV, with no spin–orbit coupling, zero-point energy, tunnelling or entropy. The periodic cell has 187 sites and one defect, 10.9 Å from its images. Its size is fixed, as are the atoms at its second interface, 13.4 Å away through the Ir and 9.4 Å on the other side. The perfect crystal's cell has 108 sites, and meshes that are about as dense. A learned potential proposed the defect's forms and the hops between them, some of several atoms at once, from 4.5 Å into the Ir, where heights are negative, to 1.0 Å beyond the interface. The guest wasn't tried on the sites of the TiN or inside that, where it may lie lower. An optimiser of ours then relaxed on r²SCAN's forces the forms that might be lowest, and the forms and saddles of the lowest routes, aiming at 0.03 eV/Å, on 4 k-points and with a Gaussian smearing of 0.25 eV. Those runs had no spin. It passed by those of the host's hops that the potential, corrected by the case's DFT results, put about 0.3 eV or more under their route's top. Hops in which atoms pass from site to site in a ring round the cell were left out. Each relaxed hop was traced from end to end, in steps that move no atom by more than about 1 Å, so a short one may have no points but its ends and its top. No frequencies were calculated. Each energy is a single point on 25 k-points, with a search for lower electronic states, extrapolated from a smearing of 0.15 eV. There the program solves a few k-points and interpolates to the rest, and the search's trials take a coarser mesh. The other methods are such single points on r²SCAN's deciding structures, on 25 k-points, scaled to their own volume of Ir: PBEsol (480 eV, lengths × 0.9959) and RPBE (480 eV, lengths × 1.011). Lengths, charges and moments are r²SCAN's. A route is a chain of hops that carries Sb on without end, at least partly along the named direction, and its migration barrier is its highest point over that defect's lowest form. A guest and its vacancy or extra atom travel together, within about half the cell's width, so routes on which they part are left out. Each activation energy counts from the lowest state in its own cell, so where the interface binds the mover it can have a higher one than the crystal and still carry more. An activation energy adds the cost of forming that defect from the lowest state of Sb in the same cell, with the host's atoms taken from or given to the perfect crystal.", "known_errors": "In random cases without a gap, a second search, twice as hard and on another potential, changed the easiest direction's value by 0.03 eV on average (2% of the mean value), and by over 0.1 eV in 4 of 32, and the other direction's by 0.02 eV on average (1% of the mean value), and by over 0.1 eV in 3 of 32. In tests, mostly of metals' grain boundaries, a new search in a cell of about twice the area changed the easiest direction's value by 0.15 eV on average (8% of the mean value), and by over 0.1 eV in 7 of 12, and the other direction's by 0.13 eV on average (6% of the mean value), and by over 0.1 eV in 3 of 11. One ordered boundary or interface at 0 K isn't a real one, which is more disordered and has many routes.", "lab_check": "This sort missed its lab check, of activation energies along wires' interfaces. Differences between liners or caps were off by 0.39 eV, or 128% of their measured size. Real liners and caps are often amorphous, and ours are crystals.", "clean_interface": {"method": "r²SCAN", "surface_cells_of_wire_and_partner": [16, 13], "angle_between_their_shortest_lattice_vectors_deg": 13.9, "wire_strain_percent": 0, "partner_principal_strains_percent": [0.8, 0.8], "wire_thickness_A": 13.4, "partner_thickness_A": 9.4, "wire_atoms_in_a_full_layer": 16, "wire_atoms_added_at_the_interface": 0, "wires_outer_layers": [{"atoms": 16, "spacing_from_the_partners_first_layer_A": 2.2}], "pairs_across_the_interface": {"Ir-N": {"shortest_A": 3.36}, "Ir-Ti": {"shortest_A": 2.41, "within_3.61_A": {"pairs_per_nm2": 46.9, "mean_A": 2.88}}}, "work_of_separation_J_m2": 5.85, "work_of_parting_one_layer_within_the_wire_J_m2": 3.65, "found_by": "learned potentials' searches over translations and the number of the wire's atoms, with the lowest forms relaxed in r²SCAN. The orientation and termination were chosen, and the interface was kept sharp."}, "doubts": ["Some of these results are doubtful; see the notes after them."], "in_the_perfect_crystal": [{"defect": "Sb on a site", "searched": {"PET-MAD": {"starts": 5, "forms": 1}, "r²SCAN": {"forms": 1}}, "forms": [{"form": "A", "Sb": {"neighbours_A": {"Ir": [2.76, 2.76, 2.76, 2.76, 2.76, 2.76, 2.76, 2.76, 2.76, 2.76, 2.76, 2.76]}, "next_atom_beyond_those_A": 3.84, "Voronoi_volume_A3": 14.9, "from_the_nearest_Ir_site_A": 0.0, "Bader_charge_e": 1.04}, "over_the_lowest_form_eV": {"r²SCAN": 0.0}}], "lowest_form_over_the_lowest_state_of_Sb_here_eV": {"r²SCAN": 0.0, "PBEsol": 0.0, "RPBE": 0.0}}, {"defect": "Sb in place of Ir, with one Ir vacancy", "searched": {"PET-MAD": {"starts": 20, "forms": 4, "paths": 8}, "r²SCAN": {"forms": 2, "paths": 2, "further_tops_looked_at": 1}}, "forms": [{"form": "A", "Sb": {"neighbours_A": {"Ir": [2.67, 2.67, 2.67, 2.67, 2.77, 2.77, 2.85, 2.85, 2.85, 2.85, 2.93]}, "next_atom_beyond_those_A": 3.68, "Voronoi_volume_A3": 16.4, "from_the_nearest_Ir_site_A": 0.21, "Bader_charge_e": 0.98}, "emptiest_Ir_site_before_it_was_emptied": {"neighbours_A": {"Ir": [2.72, 2.72, 2.72, 2.72, 2.72, 2.72, 2.72, 2.72, 2.72, 2.72, 2.72, 2.72]}, "next_atom_beyond_those_A": 3.84, "Voronoi_volume_A3": 14.2}, "nearest_atom_to_that_site_now_A": 2.51, "Sb_to_that_A": 2.51, "over_the_lowest_form_eV": {"r²SCAN": 0.0}}, {"form": "B", "Sb": {"neighbours_A": {"Ir": [2.75, 2.75, 2.75, 2.75, 2.75, 2.76, 2.77, 2.77, 2.77, 2.77, 2.79, 2.79]}, "next_atom_beyond_those_A": 3.83, "Voronoi_volume_A3": 14.9, "from_the_nearest_Ir_site_A": 0.01, "Bader_charge_e": 1.01}, "emptiest_Ir_site_before_it_was_emptied": {"neighbours_A": {"Ir": [2.72, 2.72, 2.72, 2.72, 2.72, 2.72, 2.72, 2.72, 2.72, 2.72, 2.72, 2.72]}, "next_atom_beyond_those_A": 3.84, "Voronoi_volume_A3": 14.2}, "nearest_atom_to_that_site_now_A": 2.64, "Sb_to_that_A": 4.7, "over_the_lowest_form_eV": {"r²SCAN": 0.61}}], "lowest_form_over_the_lowest_state_of_Sb_here_eV": {"r²SCAN": 1.04, "PBEsol": 1.26, "RPBE": 0.98}, "main_hops": [{"hop": 1, "between_forms": ["A", "A"], "atoms_that_move_A": [["Sb", 2.31]], "Sb_at_the_top": {"neighbours_A": {"Ir": [2.49, 2.49, 2.49, 2.49]}, "next_atom_beyond_those_A": 3.03, "Voronoi_volume_A3": 18.3, "Bader_charge_e": 1.06}, "top_over_its_two_ends_eV": {"r²SCAN": [0.79, 0.79]}, "top_over_the_lowest_form_eV": {"r²SCAN": 0.79}}, {"hop": 2, "between_forms": ["A", "B"], "atoms_that_move_A": [["Ir", 2.61]], "Ir_at_the_top": {"neighbours_A": {"Ir": [2.48, 2.48, 2.49, 2.51, 2.85, 2.91, 2.93, 2.98]}, "next_atom_beyond_those_A": 3.43, "Voronoi_volume_A3": 17.7, "Bader_charge_e": 0.06}, "top_over_its_two_ends_eV": {"r²SCAN": [2.71, 2.1]}, "top_over_the_lowest_form_eV": {"r²SCAN": 2.71}}], "lowest_route_in_any_direction": {"hops_in_a_repeat": 7, "repeat_A": 2.72, "highest_hop": 2, "migration_barrier_eV": {"r²SCAN": 2.71, "PBEsol": 2.83, "RPBE": 2.53}}}, {"defect": "Sb as an interstitial, or on a site beside an interstitial Ir atom", "not_calculated": "The learned potential put this defect's forms, and any routes that it found, over 1 eV above another's."}], "at_the_interface": [{"defect": "Sb on a site", "searched": {"PET-MAD": {"starts": 28, "forms": 12}, "r²SCAN": {"forms": 4}}, "forms": [{"form": "A", "Sb": {"height_A": -3.25, "neighbours_A": {"Ir": [2.74, 2.75, 2.76, 2.76, 2.79, 2.8, 2.81, 2.81, 2.82, 2.84, 2.85, 2.86]}, "next_atom_beyond_those_A": 3.78, "Voronoi_volume_A3": 15.5, "from_the_nearest_Ir_site_A": 0.09, "Bader_charge_e": 0.9}, "over_the_lowest_form_eV": {"r²SCAN": 0.0}}, {"form": "B", "Sb": {"height_A": -3.26, "neighbours_A": {"Ir": [2.74, 2.75, 2.75, 2.76, 2.77, 2.78, 2.81, 2.83, 2.83, 2.83, 2.83, 2.85]}, "next_atom_beyond_those_A": 3.73, "Voronoi_volume_A3": 15.4, "from_the_nearest_Ir_site_A": 0.09, "Bader_charge_e": 0.91}, "over_the_lowest_form_eV": {"r²SCAN": 0.03}}, {"form": "C", "Sb": {"height_A": -3.28, "neighbours_A": {"Ir": [2.73, 2.75, 2.75, 2.75, 2.76, 2.79, 2.79, 2.79, 2.82, 2.82, 2.83, 2.85]}, "next_atom_beyond_those_A": 3.78, "Voronoi_volume_A3": 15.3, "from_the_nearest_Ir_site_A": 0.08, "Bader_charge_e": 0.93}, "over_the_lowest_form_eV": {"r²SCAN": 0.04}}], "lowest_form_over_the_lowest_state_of_Sb_here_eV": {"r²SCAN": 0.0, "PBEsol": 0.0, "RPBE": 0.0}}, {"defect": "Sb in place of Ir, with one Ir vacancy", "searched": {"PET-MAD": {"starts": 292, "forms": 277, "paths": 950}, "r²SCAN": {"forms": 40, "paths": 26, "further_tops_looked_at": 28}}, "forms": [{"form": "A", "Sb": {"height_A": -3.09, "neighbours_A": {"Ir": [2.67, 2.7, 2.7, 2.72, 2.79, 2.81, 2.81, 2.85, 2.93, 2.95, 2.97]}, "next_atom_beyond_those_A": 3.64, "Voronoi_volume_A3": 16.9, "from_the_nearest_Ir_site_A": 0.33, "Bader_charge_e": 0.89}, "emptiest_Ir_site_before_it_was_emptied": {"height_A": -1.22, "neighbours_A": {"Ti": [2.41], "Ir": [2.67, 2.67, 2.67, 2.69, 2.69, 2.7, 2.72, 2.73, 2.74]}, "next_atom_beyond_those_A": 3.47, "Voronoi_volume_A3": 14.5}, "nearest_atom_to_that_site_now_A": 2.18, "Sb_to_that_A": 2.35, "over_the_lowest_form_eV": {"r²SCAN": 0.0}}, {"form": "B", "Sb": {"height_A": -3.3, "neighbours_A": {"Ir": [2.7, 2.71, 2.73, 2.73, 2.79, 2.81, 2.84, 2.86, 2.87, 2.87, 2.96]}, "next_atom_beyond_those_A": 3.76, "Voronoi_volume_A3": 16.9, "from_the_nearest_Ir_site_A": 0.14, "Bader_charge_e": 0.88}, "emptiest_Ir_site_before_it_was_emptied": {"height_A": -3.39, "neighbours_A": {"Ir": [2.67, 2.68, 2.69, 2.7, 2.71, 2.71, 2.72, 2.74, 2.74, 2.74, 2.78, 2.8]}, "next_atom_beyond_those_A": 3.8, "Voronoi_volume_A3": 14.3}, "nearest_atom_to_that_site_now_A": 2.47, "Sb_to_that_A": 2.57, "over_the_lowest_form_eV": {"r²SCAN": 0.06}}, {"form": "C", "Sb": {"height_A": -3.17, "neighbours_A": {"Ir": [2.67, 2.69, 2.69, 2.72, 2.75, 2.82, 2.83, 2.84, 2.88, 2.91, 2.93]}, "next_atom_beyond_those_A": 3.6, "Voronoi_volume_A3": 16.6, "from_the_nearest_Ir_site_A": 0.22, "Bader_charge_e": 0.9}, "emptiest_Ir_site_before_it_was_emptied": {"height_A": -1.22, "neighbours_A": {"Ti": [2.41], "Ir": [2.67, 2.67, 2.67, 2.69, 2.69, 2.7, 2.72, 2.73, 2.74]}, "next_atom_beyond_those_A": 3.47, "Voronoi_volume_A3": 14.5}, "nearest_atom_to_that_site_now_A": 2.19, "Sb_to_that_A": 2.52, "over_the_lowest_form_eV": {"r²SCAN": 0.11}}, {"form": "D", "Sb": {"height_A": -3.26, "neighbours_A": {"Ir": [2.7, 2.73, 2.74, 2.74, 2.82, 2.83, 2.85, 2.87, 2.88, 2.91, 2.97]}, "next_atom_beyond_those_A": 3.68, "Voronoi_volume_A3": 17.3, "from_the_nearest_Ir_site_A": 0.21, "Bader_charge_e": 0.85}, "emptiest_Ir_site_before_it_was_emptied": {"height_A": -3.35, "neighbours_A": {"Ir": [2.69, 2.7, 2.72, 2.72, 2.72, 2.72, 2.73, 2.75, 2.75, 2.76, 2.78, 2.79]}, "next_atom_beyond_those_A": 3.82, "Voronoi_volume_A3": 14.5}, "nearest_atom_to_that_site_now_A": 2.53, "Sb_to_that_A": 2.53, "over_the_lowest_form_eV": {"r²SCAN": 0.29}}, {"form": "E", "Sb": {"height_A": -3.31, "neighbours_A": {"Ir": [2.68, 2.69, 2.72, 2.73, 2.8, 2.83, 2.83, 2.84, 2.86, 2.89, 2.96]}, "next_atom_beyond_those_A": 3.66, "Voronoi_volume_A3": 16.9, "from_the_nearest_Ir_site_A": 0.17, "Bader_charge_e": 0.89}, "emptiest_Ir_site_before_it_was_emptied": {"height_A": -3.35, "neighbours_A": {"Ir": [2.69, 2.7, 2.7, 2.71, 2.71, 2.72, 2.73, 2.73, 2.74, 2.76, 2.79, 2.81]}, "next_atom_beyond_those_A": 3.8, "Voronoi_volume_A3": 14.4}, "nearest_atom_to_that_site_now_A": 2.56, "Sb_to_that_A": 2.56, "over_the_lowest_form_eV": {"r²SCAN": 0.3}}, {"form": "F", "Sb": {"height_A": -3.27, "neighbours_A": {"Ir": [2.68, 2.69, 2.74, 2.75, 2.82, 2.82, 2.84, 2.88, 2.9, 2.91, 2.93]}, "next_atom_beyond_those_A": 3.72, "Voronoi_volume_A3": 17.2, "from_the_nearest_Ir_site_A": 0.2, "Bader_charge_e": 0.86}, "emptiest_Ir_site_before_it_was_emptied": {"height_A": -3.35, "neighbours_A": {"Ir": [2.69, 2.7, 2.72, 2.72, 2.72, 2.72, 2.73, 2.75, 2.75, 2.76, 2.78, 2.79]}, "next_atom_beyond_those_A": 3.82, "Voronoi_volume_A3": 14.5}, "nearest_atom_to_that_site_now_A": 2.53, "Sb_to_that_A": 2.53, "over_the_lowest_form_eV": {"r²SCAN": 0.33}}, {"form": "G", "Sb": {"height_A": -3.03, "neighbours_A": {"Ir": [2.67, 2.69, 2.69, 2.71, 2.77, 2.82, 2.83, 2.85, 2.98, 2.99, 3.04]}, "next_atom_beyond_those_A": 3.59, "Voronoi_volume_A3": 17.2, "from_the_nearest_Ir_site_A": 0.37, "Bader_charge_e": 0.89}, "emptiest_Ir_site_before_it_was_emptied": {"height_A": -1.09, "neighbours_A": {"Ti": [2.52, 2.83], "Ir": [2.65, 2.7, 2.71, 2.73, 2.75, 2.76, 2.76, 2.79, 2.82]}, "next_atom_beyond_those_A": 3.17, "Voronoi_volume_A3": 14.7}, "nearest_atom_to_that_site_now_A": 2.38, "Sb_to_that_A": 2.38, "over_the_lowest_form_eV": {"r²SCAN": 0.59}}], "lowest_form_over_the_lowest_state_of_Sb_here_eV": {"r²SCAN": 0.81, "PBEsol": 0.92, "RPBE": 0.75}, "main_hops": [{"hop": 1, "between_forms": ["D", "F"], "atoms_that_move_A": [["Sb", 2.34]], "Sb_at_the_top": {"height_A": -3.26, "neighbours_A": {"Ir": [2.5, 2.51, 2.55, 2.57]}, "next_atom_beyond_those_A": 3.05, "Voronoi_volume_A3": 19.1, "Bader_charge_e": 0.94}, "top_over_its_two_ends_eV": {"r²SCAN": [0.82, 0.78]}, "top_over_the_lowest_form_eV": {"r²SCAN": 1.11}}, {"hop": 2, "between_forms": ["one that isn't listed", "one that isn't listed"], "atoms_that_move_A": [["Ir", 2.58]], "Ir_at_the_top": {"height_A": -3.19, "neighbours_A": {"Ir": [2.49, 2.54, 2.55, 2.56, 2.72, 2.83]}, "next_atom_beyond_those_A": 3.12, "Voronoi_volume_A3": 18.1, "Bader_charge_e": 0.03}, "top_over_the_lowest_form_eV": {"r²SCAN": 2.54}}, {"hop": 3, "between_forms": ["one that isn't listed", "one that isn't listed"], "atoms_that_move_A": [["Ir", 2.69]], "Ir_at_the_top": {"height_A": -0.8, "neighbours_A": {"Ti": [2.39, 2.61, 2.7], "Ir": [2.57, 2.62, 2.7]}, "next_atom_beyond_those_A": 3.05, "Voronoi_volume_A3": 17.9, "Bader_charge_e": -0.86}, "top_over_the_lowest_form_eV": {"r²SCAN": 2.58}}, {"hop": 4, "between_forms": ["one that isn't listed", "one that isn't listed"], "atoms_that_move_A": [["Ir", 2.85]], "Ir_at_the_top": {"height_A": -2.27, "neighbours_A": {"Ir": [2.49, 2.49, 2.61, 2.68, 2.72, 2.84, 2.88], "Sb": [2.91]}, "next_atom_beyond_those_A": 3.35, "Voronoi_volume_A3": 17.6, "Bader_charge_e": -0.09}, "top_over_the_lowest_form_eV": {"r²SCAN": 2.61}}, {"hop": 5, "between_forms": ["E", "G"], "atoms_that_move_A": [["Ir", 2.97]], "Ir_at_the_top": {"height_A": -2.27, "neighbours_A": {"Sb": [2.53], "Ir": [2.53, 2.53, 2.6, 2.78, 2.82, 2.96, 3.12]}, "next_atom_beyond_those_A": 3.28, "Voronoi_volume_A3": 17.9, "Bader_charge_e": -0.2}, "top_over_its_two_ends_eV": {"r²SCAN": [2.35, 2.06]}, "top_over_the_lowest_form_eV": {"r²SCAN": 2.65}}], "lowest_route_along_[-101]": {"hops_in_a_repeat": 44, "repeat_A": {"[-101]": 5.44, "[1-21]": 9.42}, "highest_hop": 5, "migration_barrier_eV": {"r²SCAN": 2.65, "PBEsol": 2.81, "RPBE": 2.49}}, "lowest_route_along_[1-21]": {"hops_in_a_repeat": 44, "repeat_A": {"[-101]": 5.44, "[1-21]": 9.42}, "highest_hop": 5, "migration_barrier_eV": {"r²SCAN": 2.65, "PBEsol": 2.81, "RPBE": 2.49}}}, {"defect": "Sb as an interstitial, or on a site beside an interstitial Ir atom", "not_calculated": "The learned potential put this defect's forms, and any routes that it found, over 1 eV above another's."}], "result": {"in the perfect crystal": {"carried_in_r²SCAN_by": "Sb in place of Ir, with one Ir vacancy", "activation_energy_eV": {"r²SCAN": 3.76, "PBEsol": 4.09, "RPBE": 3.51}}, "along [-101]": {"carried_in_r²SCAN_by": "Sb in place of Ir, with one Ir vacancy", "activation_energy_eV": {"r²SCAN": 3.46, "PBEsol": 3.73, "RPBE": 3.24}}, "along [1-21]": {"carried_in_r²SCAN_by": "Sb in place of Ir, with one Ir vacancy", "activation_energy_eV": {"r²SCAN": 3.46, "PBEsol": 3.73, "RPBE": 3.24}}, "segregation_energy_eV_negative_if_bound": {"r²SCAN": -0.43, "PBEsol": -0.44, "RPBE": -0.43}, "easiest_top_over_the_lowest_state_in_the_perfect_crystal_eV": {"r²SCAN": 3.03, "PBEsol": 3.29, "RPBE": 2.8}, "easiest_direction_less_the_perfect_crystal_eV": {"r²SCAN": -0.29, "PBEsol": -0.36, "RPBE": -0.27}, "agreement": "The methods agree on the sign. In r²SCAN, PBEsol and RPBE the activation energy is lower along the interface. They span 0.09 eV, or 25% of the largest.", "with_the_segregation_energy_counted": {"about": "That difference plus the segregation energy is the change in the activation energy of the flux of Sb, while it's dilute and in equilibrium with the perfect crystal. A strongly bound one soon fills its sites, and then gains less.", "easiest_direction_less_the_perfect_crystal_eV": {"r²SCAN": -0.73, "PBEsol": -0.8, "RPBE": -0.7}, "agreement": "The methods agree on the sign. In r²SCAN, PBEsol and RPBE that flux has a lower activation energy along the interface. They span 0.10 eV, or 13% of the largest."}, "log10_rates": {"about": "The common logarithm of (kT/h) exp(−E/kT), per second, with that activation energy as E. The prefactor is assumed, and entropies and correlation are left out, so it may be off by a few powers of ten.", "at_100_C": {"easiest direction": {"r²SCAN": -33.8, "PBEsol": -37.5, "RPBE": -30.9, "spread": 6.6}, "perfect crystal": {"r²SCAN": -37.9, "PBEsol": -42.3, "RPBE": -34.5, "spread": 7.8}}, "at_400_C": {"easiest direction": {"r²SCAN": -12.8, "PBEsol": -14.8, "RPBE": -11.1, "spread": 3.7}, "perfect crystal": {"r²SCAN": -15.0, "PBEsol": -17.5, "RPBE": -13.1, "spread": 4.4}}}}, "structures": {"of": "Sb in place of Ir, with one Ir vacancy, at the interface, relaxed in r²SCAN", "cell_A": [[10.8748, 0.0, 0.0], [-5.4374, 9.4178, 0.0], [5.4374, -3.1393, 22.7769]], "interface_at_z_A": 11.39, "symbols": "N N N N N N N N N N N N N Ti Ti Ti Ti Ti Ti Ti Ti Ti Ti Ti Ti Ti Ir Ir Ir Ir Ir Ir Ir Ir Ir Ir Ir Ir Ir Ir Ir Ir Ti Ti Ti Ti Ti Ti Ti Ti Ti Ti Ti Ti Ti N N N N N N N N N N N N N Ti Ti Ti Ti Ti Ti Ti Ti Ti Ti Ti Ti Ti N N N N N N N N N N N N N Ti Ti Ti Ti Ti Ti Ti Ti Ti Ti Ti Ti Ti Ir Ir Ir Ir Ir Ir Ir Ir Ir Ir Ir Ir Ir Ir Ir Ir Ir Ir Ir Ir Ir Ir Ir Ir Ir Ir Ir Ir Ir Ir Ir Ir Ir Ir Ir Ir Ir Ir Ir Ir Ir Ir Ir Ir Ir Ir Ir Ir Ir Ir Ir Ir Ir Ir Ir Ir Ir Ir Ir Ir Ir Ir Ir Ir Ir Ir Ir Ir Ir Ir Ir Ir Ir Ir Ir Ir Ir Ir Sb", "lowest_form_A": [[10.06, 3.41, 18.51], [12.15, 1.18, 18.54], [2.07, 4.09, 18.52], [14.24, -1.0, 18.51], [4.22, 1.89, 18.58], [4.96, 4.81, 18.58], [-0.0, 6.28, 18.48], [6.3, -0.26, 18.52], [7.12, 2.71, 18.58], [7.94, 5.58, 18.52], [8.32, -2.42, 18.51], [9.21, 0.51, 18.54], [11.26, -1.7, 18.54], [8.82, 2.23, 19.69], [10.87, -0.0, 19.68], [11.68, 2.86, 19.7], [12.95, -2.13, 19.7], [2.96, 0.66, 19.69], [3.66, 3.53, 19.69], [9.62, 5.13, 19.69], [5.07, -1.48, 19.69], [5.98, 1.4, 19.69], [6.66, 4.48, 19.69], [1.62, 5.77, 19.69], [8.0, -0.73, 19.7], [4.53, 6.53, 19.69], [-0.0, 6.28, 21.84], [4.01, -0.76, 21.88], [2.68, 1.65, 21.89], [1.41, 3.98, 21.88], [2.77, 6.32, 21.88], [6.72, -0.77, 21.88], [5.36, 1.6, 22.01], [4.14, 3.97, 22.01], [5.53, 6.27, 21.89], [9.54, -0.8, 21.83], [8.1, 1.49, 21.89], [6.81, 3.85, 22.01], [8.18, 6.21, 21.88], [12.23, -0.75, 21.83], [10.84, 1.55, 21.83], [9.53, 3.86, 21.88], [7.48, 7.18, 12.5], [9.61, 4.91, 12.51], [4.89, -1.46, 12.5], [0.9, 2.86, 12.53], [1.74, 5.84, 12.26], [7.88, -0.69, 12.48], [2.88, 0.71, 12.5], [3.81, 3.66, 12.52], [4.61, 6.55, 12.47], [10.87, -0.02, 12.51], [5.79, 1.46, 12.5], [6.68, 4.28, 12.51], [8.78, 2.11, 12.49], [-1.7, 6.68, 13.62], [0.45, 4.58, 13.58], [1.21, 7.47, 13.57], [2.55, 2.39, 13.69], [3.32, 5.33, 13.62], [9.57, -1.2, 13.63], [4.57, 0.23, 13.67], [5.43, 3.13, 13.71], [6.24, 6.0, 13.67], [12.53, -0.53, 13.65], [7.5, 0.97, 13.68], [8.34, 3.81, 13.69], [10.47, 1.68, 13.66], [7.93, 5.53, 14.85], [10.03, 3.35, 14.86], [0.0, 6.25, 14.79], [12.14, 1.18, 14.88], [2.08, 4.11, 14.83], [2.89, 6.99, 14.81], [3.32, -0.99, 14.86], [4.18, 1.91, 14.87], [5.0, 4.82, 14.86], [11.27, -1.71, 14.87], [6.25, -0.25, 14.84], [7.1, 2.65, 14.86], [9.19, 0.48, 14.87], [9.62, 5.06, 16.07], [11.72, 2.89, 16.09], [1.66, 5.79, 16.06], [2.93, 0.7, 16.1], [3.75, 3.62, 16.11], [4.57, 6.51, 16.09], [5.01, -1.47, 16.07], [5.85, 1.44, 16.11], [6.67, 4.34, 16.11], [12.95, -2.19, 16.09], [7.93, -0.73, 16.08], [8.78, 2.17, 16.1], [10.86, -0.01, 16.09], [8.36, 3.87, 17.34], [10.47, 1.69, 17.32], [0.42, 4.58, 17.32], [12.54, -0.51, 17.32], [2.5, 2.4, 17.33], [3.33, 5.3, 17.33], [9.2, 6.75, 17.32], [4.61, 0.23, 17.34], [5.43, 3.14, 17.38], [6.25, 6.04, 17.33], [6.68, -1.93, 17.32], [7.54, 0.97, 17.33], [9.6, -1.21, 17.31], [-4.07, 8.67, 1.39], [-0.02, 1.57, 1.38], [-1.4, 3.93, 1.41], [-2.71, 6.33, 1.41], [-1.33, 8.68, 1.41], [2.71, 1.58, 1.37], [1.33, 3.91, 1.4], [0.01, 6.29, 1.44], [1.41, 8.62, 1.4], [5.47, 1.58, 1.37], [4.07, 3.91, 1.36], [2.75, 6.25, 1.4], [4.1, 8.63, 1.38], [8.17, 1.56, 1.37], [6.79, 3.95, 1.37], [5.45, 6.3, 1.38], [-2.7, 7.88, 3.61], [1.37, 0.8, 3.59], [-0.01, 3.15, 3.6], [-1.37, 5.52, 3.6], [0.02, 7.87, 3.61], [4.09, 0.82, 3.6], [2.72, 3.15, 3.6], [1.37, 5.5, 3.61], [2.74, 7.85, 3.6], [6.81, 0.8, 3.6], [5.45, 3.15, 3.6], [4.11, 5.5, 3.59], [5.46, 7.86, 3.61], [9.52, 0.8, 3.6], [8.15, 3.15, 3.6], [6.81, 5.51, 3.6], [-1.34, 7.09, 5.8], [2.73, 0.03, 5.81], [1.37, 2.38, 5.82], [0.0, 4.73, 5.79], [1.39, 7.07, 5.81], [5.47, 0.03, 5.82], [4.09, 2.37, 5.83], [2.74, 4.72, 5.79], [4.1, 7.08, 5.81], [8.19, 0.03, 5.82], [6.82, 2.38, 5.82], [5.45, 4.74, 5.82], [6.8, 7.1, 5.82], [10.9, 0.03, 5.81], [9.54, 2.39, 5.82], [8.16, 4.75, 5.81], [0.01, 6.34, 8.0], [4.14, -0.73, 8.03], [2.77, 1.56, 8.04], [2.76, 6.3, 8.01], [6.86, -0.77, 8.02], [5.48, 1.6, 8.04], [4.15, 3.93, 8.04], [5.45, 6.29, 8.05], [9.56, -0.78, 8.04], [8.17, 1.61, 8.05], [6.8, 3.96, 8.04], [8.17, 6.34, 8.01], [12.27, -0.73, 8.05], [10.86, 1.58, 8.04], [9.45, 3.98, 8.03], [0.13, 7.84, 10.2], [4.18, 0.78, 10.33], [2.72, 3.1, 10.4], [4.03, 5.46, 10.29], [2.78, 7.79, 10.26], [6.88, 0.79, 10.31], [5.44, 3.16, 10.37], [6.82, 5.58, 10.32], [5.48, 7.88, 10.34], [9.53, 0.76, 10.36], [8.14, 3.25, 10.33], [-1.32, 5.6, 10.21], [-2.64, 7.94, 10.3], [1.34, 0.84, 10.36], [-0.13, 3.14, 10.4], [1.35, 4.02, 8.3]], "top_of_the_easiest_route_A": [[10.06, 3.41, 18.51], [12.15, 1.18, 18.54], [2.07, 4.09, 18.52], [14.24, -1.0, 18.51], [4.22, 1.89, 18.58], [4.96, 4.81, 18.58], [-0.0, 6.28, 18.48], [6.3, -0.26, 18.52], [7.12, 2.71, 18.58], [7.94, 5.58, 18.52], [8.32, -2.42, 18.51], [9.21, 0.51, 18.54], [11.26, -1.7, 18.54], [8.82, 2.23, 19.69], [10.87, -0.0, 19.68], [11.68, 2.86, 19.7], [12.95, -2.13, 19.7], [2.96, 0.66, 19.69], [3.66, 3.53, 19.69], [9.62, 5.13, 19.69], [5.07, -1.48, 19.69], [5.98, 1.4, 19.69], [6.66, 4.48, 19.69], [1.62, 5.77, 19.69], [8.0, -0.73, 19.7], [4.53, 6.53, 19.69], [-0.0, 6.28, 21.84], [4.01, -0.76, 21.88], [2.68, 1.65, 21.89], [1.41, 3.98, 21.88], [2.77, 6.32, 21.88], [6.72, -0.77, 21.88], [5.36, 1.6, 22.01], [4.14, 3.97, 22.01], [5.53, 6.27, 21.89], [9.54, -0.8, 21.83], [8.1, 1.49, 21.89], [6.81, 3.85, 22.01], [8.18, 6.21, 21.88], [12.23, -0.75, 21.83], [10.84, 1.55, 21.83], [9.53, 3.86, 21.88], [7.54, 7.17, 12.45], [9.69, 4.96, 12.5], [4.98, -1.44, 12.49], [0.9, 2.87, 12.55], [1.82, 5.85, 12.49], [7.98, -0.66, 12.52], [2.9, 0.74, 12.35], [3.83, 3.65, 12.55], [4.68, 6.55, 12.48], [10.91, -0.01, 12.54], [5.89, 1.52, 12.53], [6.72, 4.3, 12.52], [8.84, 2.16, 12.52], [-1.65, 6.72, 13.61], [0.5, 4.6, 13.64], [1.26, 7.51, 13.61], [2.56, 2.4, 13.68], [3.4, 5.33, 13.7], [9.62, -1.2, 13.66], [4.61, 0.26, 13.56], [5.47, 3.16, 13.74], [6.29, 6.02, 13.68], [12.59, -0.5, 13.61], [7.55, 1.01, 13.69], [8.4, 3.86, 13.68], [10.5, 1.68, 13.68], [7.97, 5.56, 14.84], [10.07, 3.38, 14.88], [0.03, 6.28, 14.81], [12.17, 1.19, 14.87], [2.12, 4.1, 14.88], [2.95, 7.02, 14.86], [3.36, -0.96, 14.81], [4.2, 1.92, 14.85], [5.04, 4.84, 14.88], [11.31, -1.7, 14.86], [6.28, -0.23, 14.84], [7.14, 2.68, 14.89], [9.22, 0.5, 14.89], [9.64, 5.08, 16.08], [11.74, 2.89, 16.1], [1.68, 5.8, 16.08], [2.95, 0.7, 16.09], [3.78, 3.61, 16.12], [4.61, 6.53, 16.1], [5.03, -1.45, 16.07], [5.87, 1.45, 16.11], [6.7, 4.36, 16.12], [12.98, -2.18, 16.08], [7.95, -0.71, 16.09], [8.8, 2.19, 16.11], [10.89, -0.0, 16.1], [8.37, 3.88, 17.35], [10.48, 1.7, 17.32], [0.43, 4.59, 17.33], [12.56, -0.5, 17.31], [2.52, 2.39, 17.33], [3.34, 5.31, 17.34], [9.2, 6.76, 17.32], [4.62, 0.23, 17.34], [5.44, 3.14, 17.38], [6.26, 6.04, 17.34], [6.69, -1.92, 17.32], [7.55, 0.97, 17.33], [9.62, -1.2, 17.32], [-4.1, 8.65, 1.38], [-0.04, 1.55, 1.37], [-1.42, 3.91, 1.41], [-2.75, 6.33, 1.41], [-1.36, 8.67, 1.4], [2.68, 1.57, 1.36], [1.31, 3.89, 1.4], [-0.02, 6.28, 1.44], [1.38, 8.61, 1.39], [5.44, 1.57, 1.36], [4.05, 3.9, 1.36], [2.72, 6.24, 1.4], [4.08, 8.62, 1.38], [8.14, 1.55, 1.36], [6.76, 3.94, 1.37], [5.42, 6.29, 1.37], [-2.75, 7.87, 3.6], [1.32, 0.79, 3.58], [-0.06, 3.13, 3.6], [-1.41, 5.49, 3.6], [-0.02, 7.84, 3.59], [4.05, 0.8, 3.59], [2.67, 3.14, 3.58], [1.32, 5.47, 3.61], [2.7, 7.83, 3.6], [6.76, 0.78, 3.58], [5.4, 3.14, 3.58], [4.05, 5.48, 3.6], [5.41, 7.85, 3.59], [9.47, 0.78, 3.58], [8.11, 3.14, 3.58], [6.75, 5.5, 3.61], [-1.42, 7.06, 5.77], [2.68, 0.02, 5.79], [1.32, 2.33, 5.83], [-0.06, 4.68, 5.8], [1.32, 7.04, 5.78], [5.4, -0.01, 5.77], [4.01, 2.35, 5.78], [2.66, 4.66, 5.82], [4.03, 7.06, 5.82], [8.13, 0.0, 5.81], [6.76, 2.36, 5.78], [5.37, 4.69, 5.83], [6.73, 7.1, 5.81], [10.85, 0.02, 5.83], [9.46, 2.36, 5.81], [8.09, 4.72, 5.81], [-0.07, 6.24, 7.95], [4.07, -0.9, 7.93], [1.27, 3.86, 8.02], [2.66, 6.21, 8.01], [6.82, -0.87, 7.99], [3.97, 3.89, 8.04], [5.36, 6.27, 8.04], [9.5, -0.8, 8.04], [8.15, 1.56, 8.05], [6.73, 3.98, 8.03], [8.05, 6.31, 7.99], [12.26, -0.64, 8.06], [10.79, 1.6, 8.03], [9.4, 3.94, 8.04], [1.16, 5.49, 10.19], [-0.0, 7.83, 10.14], [3.2, 1.24, 9.12], [2.49, 3.25, 10.5], [3.92, 5.45, 10.32], [2.67, 7.78, 10.28], [6.75, 0.7, 10.41], [5.3, 3.14, 10.43], [6.64, 5.55, 10.32], [5.4, 7.9, 10.35], [9.37, 0.76, 10.4], [8.0, 3.18, 10.33], [-1.51, 5.66, 10.21], [-2.7, 8.16, 10.25], [1.08, 0.89, 10.46], [-0.2, 3.19, 10.31], [5.49, 1.54, 8.09]]}, "notes_on_the_results": {"doubts": ["For Sb in place of Ir, with one Ir vacancy, at the interface: the host can rebuild around it into a structure that is 0.57 eV lower in r²SCAN, at the relaxations' settings. That was set aside, so its forms here are only metastable, and a route through rebuilt ones might have a lower top."]}, "run_times": ["search for forms and paths on the learned potential PET-MAD, 20 runs (107 to 187 atoms): 2 to 2,542 s each on 8 vCPUs (AMD EPYC, Intel Xeon).", "search for forms and paths on the learned potential PET-MAD, 2 runs (186 to 188 atoms): 8,969 to 13,946 s each on 16 vCPUs (AMD EPYC).", "force constants on the learned potential PET-MAD, from which DFT's optimiser starts, 24 runs (186 to 187 atoms): 60 to 434 s each on 8 vCPUs (AMD EPYC, Intel Xeon).", "r²SCAN relaxations of forms, paths and saddles in the DFT code, 26 runs (186 to 187 atoms): 20 to 231 s each on one H100.", "r²SCAN single point, with a search for lower electronic states, in the DFT code, 20 runs (107 to 187 atoms): 41 to 106 s each on one H100.", "PBEsol stresses of the perfect crystal, for its lattice, in the DFT code (1 atoms): 5 s on 16 vCPUs (AMD EPYC).", "PBEsol single point, with a search for lower electronic states, in the DFT code, 9 runs (107 to 187 atoms): 22 to 54 s each on one H100.", "RPBE stresses of the perfect crystal, for its lattice, in the DFT code (1 atoms): 5 s on 16 vCPUs (AMD EPYC).", "RPBE single point, with a search for lower electronic states, in the DFT code, 9 runs (107 to 187 atoms): 31 to 60 s each on one H100.", "r²SCAN single point, with a search for lower electronic states, in the DFT code, 2 runs (108 to 187 atoms): 49 to 126 s each on one H200.", "PBEsol single point, with a search for lower electronic states, in the DFT code, 2 runs (108 to 187 atoms): 20 to 70 s each on one H200.", "RPBE single point, with a search for lower electronic states, in the DFT code, 2 runs (108 to 187 atoms): 27 to 78 s each on one H200.", "r²SCAN relaxations of forms, paths and saddles in the DFT code, 5 runs (107 to 108 atoms): 349 to 847 s each on 8 vCPUs (AMD EPYC 9755)."]}